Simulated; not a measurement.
{"fragment": "cyclo[CH(SiH3)CHCHCHCH]", "formula": "SiC5H8", "face": "CsCl-type RuSi(110)", "about": "Part of a network of reactions for the thermal atomic layer deposition of RuSi on itself. The slab was cut from the crystal at rev-vdW-DF2's lattice (a = 2.931 Å), and is 6.3 Å thick, with its lowest 50% of atoms held and Ru and Si outermost. In rev-vdW-DF2 it had the lowest surface energy of 8 endings of 5 low-index faces that aren't polar, each in its smallest cell, at chemical potentials midway between those of the film's equilibria with its two neighbouring solids. In rev-vdW-DF2's tests of this slab with Cl, CO and an adatom, a finer k-mesh than the energies' moved an energy of adsorption by up to 0.03 eV (1.5%), a wider cell (where the site was the same) by 0.02 eV (1.1%), and more held layers by 0.04 eV (2.2%), where the percentages are of those energies' mean size. The film is taken to be this form of the crystal, though it may grow in another, or be amorphous.", "method": "Plane-wave PAW DFT. rev-vdW-DF2 made the structures and vibrations, from starts that learned potentials proposed, and r²SCAN+rVV10, optB88-vdW and RPBE are single points on those structures. optB88-vdW is close kin to rev-vdW-DF2, so their agreement shows little, and RPBE has no dispersion, so it binds large fragments too weakly. A star marks what is adsorbed. Each fragment is alone in its cell on a clean face, where a film that grows is crowded and rough. Energies are electronic, with no zero-point energy unless they say so. The slab is Ru32Si32, with its lowest 32 atoms held, in a cell of 0.97 nm² by 22.5 Å, with a dipole correction. Its k-mesh is 2×2 shifted for structures and 3×3 for energies, which are extrapolated from a Gaussian smearing of 0.2 eV. Each energy had a search for lower electronic states. rev-vdW-DF2's also tested for a magnet, and the other methods have spin only where it found one. Free molecules and solids were relaxed in rev-vdW-DF2 too, in cells and meshes of their own, and each method has one cutoff for them and the slab. Atoms count as bonded within 1.22 times the sum of their covalent radii plus 0.1 Å, and hollows of different stacking aren't told apart. Wavenumbers are with the slab held still, so by the reduced mass the stretch of a bond to one of its atoms is too low, by up to about half where that atom is much the lighter.", "search": "The learned potential PET-MAD relaxed 112 starts, which were made by bringing the free molecule down onto the face, and as that could put its centre on the slab, 72 more that were docked. It then tried 96 changes to the lowest. Another learned potential relaxed 144 more starts. DFT relaxed 2 of the proposed structures.", "known_errors": ["Against 9 binding energies of H, O and small molecules on Ru, Rh and Ir, derived from measurements, the mean absolute error was 0.33 eV (29% of the mean size) in rev-vdW-DF2, 0.49 (43%) in r²SCAN+rVV10, 0.33 (29%) in optB88-vdW and 0.29 (25%) in RPBE. In rev-vdW-DF2, all of them were too strong. RPBE's error is mostly that of NH₃ and two alkanes, which it binds too weakly or not at all. In rev-vdW-DF2, 7 differences between them of over 0.2 eV (0.61 on average) were 25% off, and 100% had the right sign. So rev-vdW-DF2 missed our pass mark (0.2 eV and 25%, with differences under 50% off and 85% right in sign). Trends between faces are barely tested. No measured case had a halogen, a precursor or a large ligand, or was on Mo or a compound.", "A random 75 early fragments were searched again, about three times as hard and from another seed. In rev-vdW-DF2 that found a state over 0.1 eV lower (3% of a mean formation energy) in 6 of them, by at most 0.8 eV. The larger ones among them had had about 50 to 65 starts on PET-MAD, where later ones have 112."], "first_starts_that_became_something_else_on_PET-MAD": {"cyclo[CH(SiH2)CHCHCHCH]* + H*": 47, "cyclo[CH(SiH)CHCHCHCH]* + 2 H*": 1}, "adsorption_energy_eV": {"reaction": "cyclo[CH(SiH3)CHCHCHCH](g) → cyclo[CH(SiH3)CHCHCHCH]*", "rev-vdW-DF2": -2.48, "r²SCAN+rVV10": -2.7, "optB88-vdW": -2.14, "RPBE": -0.74, "range": "1.96 eV, 97% of their mean size (0.56 eV without RPBE)", "signs": "agree"}, "formation_energy_eV": {"reaction": "SiH4(g) + 5 CH4(g) → cyclo[CH(SiH3)CHCHCHCH]* + 8 H2(g)", "rev-vdW-DF2": 3.52, "r²SCAN+rVV10": 4.07, "optB88-vdW": 3.83, "RPBE": 5.93, "range": "2.41 eV, 56% of their mean size (0.55 eV without RPBE)", "signs": "agree"}, "desorption": {"about": "Whole, by detailed balance with an ideal gas, assuming that every collision sticks with no barrier, on 15 sites a nm². It may react sooner. The adsorbate's atoms vibrate harmonically on a rigid slab, with imaginary modes and those under 50 cm⁻¹ raised to that, which understates the entropy of what is loosely bound.", "°C": [200, 300, 400], "rev-vdW-DF2_zero_point_change_on_adsorbing_eV": -0.03, "free_energy_of_adsorption_at_10_Pa_eV": {"rev-vdW-DF2": [-1.0, -0.68, -0.37], "r²SCAN+rVV10": [-1.22, -0.9, -0.59], "optB88-vdW": [-0.66, -0.35, -0.04]}, "log10_rate_constant_per_s": {"rev-vdW-DF2": [-6.7, -2.1, 1.0], "r²SCAN+rVV10": [-9.1, -4.1, -0.6], "optB88-vdW": [-3.1, 0.8, 3.6], "range": [6.0, 4.9, 4.2]}, "unbound_at_this_structure_or_too_weakly_bound_for_a_rate_in": ["RPBE"]}, "in_rev-vdW-DF2": {"bonded": "Si to 2 Ru and 1 Si; H to 1 Ru (×2); C to 1 Ru (×4)", "bonds_to_the_slab_Å": {"Si1–Ru(s)": [2.44, 2.44], "Si1–Si(s)": [2.67], "H3–Ru(s)": [1.69], "H4–Ru(s)": [1.69], "C7–Ru(s)": [2.34], "C9–Ru(s)": [2.27], "C11–Ru(s)": [2.27], "C13–Ru(s)": [2.34]}, "own_bonds_Å": {"Si1–H2": 1.5, "Si1–H3": 1.81, "Si1–H4": 1.81, "Si1–C5": 1.95, "C5–C7": 1.53, "C7–C9": 1.42, "C9–C11": 1.49, "C5–C13": 1.53, "C11–C13": 1.42}, "bader_charge_e": -0.17, "bader_charges_e": {"Si1": 1.99, "C5": -0.61, "C7": -0.12, "C9": -0.12, "C11": -0.12, "C13": -0.12}, "work_function_eV": {"clean": 5.14, "with_it": 4.19}, "d_band_centre_of_the_bonded_atoms_when_clean_eV": -1.33, "largest_move_of_a_slab_atom_Å": 0.23, "wavenumbers_cm-1": "133 143 170 241 265 299 324 371 373 386 392 577 585 614 742 757 783 791 810 867 872 880 909 919 959 962 1037 1050 1082 1144 1224 1294 1325 1375 1700 1717 2106 2841 3081 3085 3096 3105", "poses_and_their_eV_above_it_on_the_structures_mesh": [["Si to 2 Ru and 1 Si; H to 1 Ru (×2); C to 1 Ru (×4)", 0.0], ["Si to 2 Ru and 1 Si; H to 1 Ru (×2); C to 1 Ru (×2)", 0.5]], "structure_Å": "Si1 0.00 0.00 1.92; H2 -0.69 0.49 3.16; H3 -1.31 -1.23 1.69; H4 0.71 1.65 1.69; C5 1.51 -1.06 2.54; H6 1.42 -1.00 3.65; C7 1.56 -2.56 2.23; H8 0.77 -3.22 2.60; C9 2.92 -2.97 2.16; H10 3.28 -3.93 2.52; C11 3.77 -1.75 2.15; H12 4.80 -1.78 2.52; C13 2.93 -0.61 2.22; H14 3.29 0.35 2.59; Si(s) 1.29 -0.91 -0.23; Ru(s) 0.42 1.49 0.03; Ru(s) -1.26 -0.90 0.03; Ru(s) 2.10 -3.24 0.05; Ru(s) 3.75 -0.91 0.05"}, "run_times": ["a search for a fragment's poses with the learned potential PET-MAD (78 atoms): 971 s on 16 vCPUs (AMD EPYC).", "relaxations with a learned potential, and not DFT (78 atoms): 23 s on one shared H100.", "rev-vdW-DF2 relaxation of a slab, 3 runs (64 to 78 atoms): 22 to 67 s each on 16 vCPUs (AMD EPYC).", "rev-vdW-DF2 single point on a slab, with a search for lower electronic states, 3 runs (64 to 78 atoms): 13 to 254 s each on 16 vCPUs (AMD EPYC, Intel Xeon).", "r²SCAN+rVV10 single point on a slab, with a search for lower electronic states, 2 runs (64 to 78 atoms): 57 to 95 s each on 16 vCPUs (AMD EPYC).", "optB88-vdW single point on a slab, with a search for lower electronic states, 2 runs (64 to 78 atoms): 25 to 43 s each on 16 vCPUs (AMD EPYC, Intel Xeon).", "RPBE single point on a slab, with a search for lower electronic states, 2 runs (64 to 78 atoms): 15 to 23 s each on 16 vCPUs (AMD EPYC).", "rev-vdW-DF2 force constants of an adsorbate by finite differences in the DFT code, 3 runs (78 atoms): 313 to 760 s each on 16 vCPUs (AMD EPYC, Intel Xeon)."]}